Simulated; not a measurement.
{"series": "Ir(cyclo[CCH2CH2CHCHCH2CH2CH])* → Ir* + cyclo[CCH2CH2CHCHCH2CH2CH]* on Ir(111)", "what_changes": "the layer that covers the face", "about": "These values are gathered from the members' own records, and the series may have further members that aren't given here. A pair of members is compared in the methods that have both. The methods disagree on it if two put it in opposite orders, each by more than any stated margin, and it's otherwise too close to tell if one is within that margin. Signs are counted likewise. A percentage is null where the mean size is within the margin. Agreement between methods doesn't show that they're right.", "quantities": [{"quantity": "the top above the reactants, in eV", "methods_and_checks": ["Plane-wave PAW DFT. rev-vdW-DF2 made the structures and vibrations, from starts that learned potentials proposed, and r²SCAN+rVV10, optB88-vdW and RPBE are single points on those structures. optB88-vdW is close kin to rev-vdW-DF2, so their agreement shows little. RPBE has no dispersion, so it binds large fragments too weakly, to the slab and to each other. A star marks what is adsorbed. Energies are electronic, with no zero-point energy unless they say so. PET-MAD ran with D3 dispersion. A covered cell keeps its whole layer, and no barrier to getting through that is counted. Against 15 barriers of small molecules on Ru, Rh, Ir and NiAl, derived from measurements (three are those of functionals that match molecular beams, one of them RPBE), the mean absolute error was 0.41 eV (46% of the mean size) in rev-vdW-DF2, 0.50 (55%) in r²SCAN+rVV10, 0.35 (39%) in optB88-vdW and 0.16 (18%) in RPBE. On average rev-vdW-DF2 put the 7 from the gas 0.56 eV (77%) too low, the 5 splittings on the surface 0.29 eV (31%) too low and the 3 recombinations 0.28 eV (22%) too high. In rev-vdW-DF2, 29 differences between them of over 0.2 eV (0.87 on average) were 58% off, and 86% had the right sign. So rev-vdW-DF2 missed our pass mark (0.2 eV and 25%, with differences under 50% off and 85% right in sign). RPBE met it. Trends between faces are barely tested. No measured case had a halogen, a precursor or a large ligand, or was on Mo or a silicide. That check is of clean faces. Among spectators only two values were checked, water's binding among O on Ru and CO's barrier to burning among O on Rh (with 0.44 of a layer, against the measured 0.5), and the mean absolute error was 0.18 eV (20% of the mean size) in rev-vdW-DF2, 0.33 (37%) in r²SCAN+rVV10, 0.18 (21%) in optB88-vdW and 0.27 (30%) in RPBE. These are too few for a pass."], "members": [{"member": "none", "rev-vdW-DF2": 1.83, "r²SCAN+rVV10": 1.95, "optB88-vdW": 1.72, "RPBE": 1.99}, {"member": "O*, 4 in the cell, or 3.9 a nm²", "note": "Its own record lists doubts. ", "rev-vdW-DF2": 2.03, "r²SCAN+rVV10": 2.14, "optB88-vdW": 1.93, "RPBE": 2.06}], "agreement": {"margin": 0.05, "all methods but RPBE": {"on_each_member's_sign": {"agree": 2, "disagree": 0}, "on_each_pair's_order": {"agree": 1, "disagree": 0}}, "all methods": {"on_each_member's_sign": {"agree": 2, "disagree": 0}, "on_each_pair's_order": {"agree": 1, "disagree": 0}}, "r²SCAN+rVV10 against rev-vdW-DF2": {"on_each_member's_sign": {"agree": 2, "disagree": 0}, "on_each_pair's_order": {"agree": 1, "disagree": 0}, "mean_difference": 0.115, "mean_absolute_difference_as_percent_of_the_mean_size": 6.0, "mean_absolute_difference_in_changes_between_members_as_percent_of_their_mean_size": 5.0}, "optB88-vdW against rev-vdW-DF2": {"on_each_member's_sign": {"agree": 2, "disagree": 0}, "on_each_pair's_order": {"agree": 1, "disagree": 0}, "mean_difference": -0.105, "mean_absolute_difference_as_percent_of_the_mean_size": 5.4, "mean_absolute_difference_in_changes_between_members_as_percent_of_their_mean_size": 5.0}, "RPBE against rev-vdW-DF2": {"on_each_member's_sign": {"agree": 2, "disagree": 0}, "on_each_pair's_order": {"agree": 1, "disagree": 0}, "mean_difference": 0.095, "mean_absolute_difference_as_percent_of_the_mean_size": 4.9, "mean_absolute_difference_in_changes_between_members_as_percent_of_their_mean_size": 65.0}}}]}